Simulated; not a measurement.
{"formula": "LaAg2TeO6", "space_group": "P2_1/c", "property": "plasma frequency and Fermi velocity", "method": {"name": "r²SCAN", "program": "The DFT code and BoltzTraP2 26.3.1", "known_error": "In our tests on 28 metals, its plasma frequencies missed the measured ones by 13% in the median and were mostly too high, most of all in the magnets Fe and FeSn, at 1.7 and 2.6 times the measured."}, "notes": ["BoltzTraP2 interpolated the bands from 1524 irreducible k-points. The sums over the Fermi surface are at 300 K, without spin–orbit coupling. The plasma frequency is Drude's, unscreened. All electrons are taken to have one mean free path λ, which isn't calculated. Correlations that make electrons heavier are left out.", "These are the figures of the magnetic order that is given, and can change much with that order.", "The remaining notes are on the crystal's structure and ground state.", "Without a U, r²SCAN can turn an insulating oxide or halide with moments into a metal.", "r²SCAN can give a metal moments that are too large, or that the real one lacks, and can choose the wrong order."], "caution": "Some of these results are doubtful; see the notes after them.", "structure": {"cell": {"a": 5.606, "b": 5.925, "c": 9.893, "beta": 123.61}, "sites": [["Ag", "4e", 0.2481, 0.0548, 0.7349], ["La", "2a", 0, 0, 0], ["Te", "2d", 0.5, 0, 0.5], ["O", "4e", 0.1561, 0.0839, 0.2875], ["O", "4e", 0.2785, 0.6833, 0.0486], ["O", "4e", 0.4245, 0.2459, 0.094]], "relaxed_in": "r²SCAN", "starting_structure": "a calculated one from the Alexandria database"}, "values": {"plasma_frequency_eV": 0.84, "rms_fermi_velocity_1e5_m_per_s": 1.38, "resistivity_times_mean_free_path_1e-16_ohm_m2": 101, "lowest_plasma_frequency_eV": 0.4, "highest_plasma_frequency_eV": 1.08, "resistivity_times_mean_free_path_along_best_axis_1e-16_ohm_m2": 61.7, "resistivity_times_mean_free_path_along_worst_axis_1e-16_ohm_m2": 399, "spin_polarisation_of_current_percent": -99}, "ground_state": {"method": "r²SCAN", "program": "dft", "energy_above_hull_meV_per_atom": 72, "magnetic_order": "ferromagnetic", "kind_of_order_is_decided_in_this_method": false}, "notes_on_the_results": {"notes": ["The plasma frequency is 1.08 eV at 8° from [10−1], 0.90 along b and 0.40 at 28° from [101], with a root mean square of 0.84.", "The resistivity times λ is 61.7 × 10⁻¹⁶ Ω m² at 7° from [10−1], 91.8 along b and 399 at 27° from the normal to the bc plane, with a harmonic mean of 101.", "The mean plasma frequency is 0.06 eV for the majority spin and 0.84 eV for the minority spin, which add in squares. In these sums the two spins have 0.00 and 0.19 states per eV and atom. With one relaxation time, the current's spin polarisation is 99%, in favour of the minority spin.", "In this method it has few carriers, whose number rests on a slight overlap of the bands, so these figures are only rough.", "The remaining notes are on the crystal's structure and ground state.", "The magnetic order is undecided, since the lowest states are too close to rank with confidence."]}, "run_times": {"this_property": ["r²SCAN single point with band energies, 11 runs (20 atoms, 336 k-points, spin-polarised): from 44 s (bands at 88 k-points) to 91 s (bands at 320 k-points) on 16 vCPUs (AMD EPYC), summing to 13 min.", "BoltzTraP2, band interpolation and Boltzmann transport, 4 runs (20 atoms): from 4 s (9 bands, 88 irreducible k-points) to 11 s (10 bands, 1,524 irreducible k-points) on 4 vCPUs (AMD EPYC), summing to 26 s.", "Together these used 3.6 vCPU-hours."]}}